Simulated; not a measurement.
{"formula": "Li3OsBr8", "space_group": "C222", "property": "altermagnetism and spin splitting", "method": {"name": "r²SCAN+rVV10", "program": "dft", "known_error": "Its classing of a given order agreed with a second analysis for all 137 antiferromagnets in our tests, so it is as sure as the calculated order and structure."}, "notes": ["The values leave out spin–orbit coupling.", "The remaining notes are on the crystal's structure and ground state.", "The ground state's two gaps alone don't show whether spin–orbit coupling has inverted the bands.", "Without a U, the gap in r²SCAN+rVV10 of a compound with moments on an open d shell can be several times too narrow.", "The magnetic orders were compared without spin–orbit coupling, which is strong on Os, and can change which is lowest.", "r²SCAN+rVV10 can choose the wrong magnetic order, or give one to a crystal that really has none."], "values": {"is_altermagnet": false, "largest_spin_moment_within_a_sphere_μB": 1.59}, "structure": {"cell": {"a": 7.735, "b": 10.258, "c": 7.729}, "sites": [["Li", "2a", 0, 0, 0], ["Li", "4k", 0.25, 0.25, 0.8004], ["Os", "2d", 0, 0, 0.5], ["Br", "4g", 0, 0.2544, 0], ["Br", "4h", 0, 0.2388, 0.5], ["Br", "8l", 0.2295, -0.0017, 0.7251]], "relaxed_in": "r²SCAN+rVV10", "starting_structure": "a calculated one from the Alexandria database"}, "ground_state": {"method": "r²SCAN+rVV10", "program": "dft", "energy_above_hull_meV_per_atom": 46, "magnetic_order": "antiferromagnetic"}, "notes_on_the_results": {"notes": ["In the calculated order, spins are opposed in all of the Os–Os pairs at 6.42 Å and in half at 7.73 Å. The real crystal's pattern can be another.", "It isn't an altermagnet, since a translation takes one spin's atoms to the other's, which makes the two spins' bands the same at every k-point. None of the orders that were searched is one."]}}